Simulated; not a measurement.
{"formula": "Ag3Cr(NH3)6(CN)6·2H2O", "space_group": "P-1", "property": "lattice thermal conductivity", "of": {"temperature_K": 600}, "method": {"name": "the phonons' Boltzmann equation with three-phonon, four-phonon and isotope scattering but none by spins, and wave-like tunnelling between branches, on forces from r²SCAN+rVV10", "program": "The DFT code, phono3py 4.13 and FourPhonon 1.3, with our own scripts for the force constants", "known_error": "In our tests near 300 K, some in PBEsol, crystals that were too anharmonic for this method or had imaginary modes came out at 0.3 to 4 times the measured value."}, "notes": ["The crystal is taken as perfectly ordered, and any mixing of its elements on one kind of site, as in a solid solution, would usually lower the conductivity, and greatly if their masses differ widely.", "The forces are those of the ferromagnetic state that was calculated, at 0 K. Heat that the spins carry is left out, and so is their scattering of phonons. That scattering would lower the lattice's part, above all where the spins are disordered. In our test at 300 K, MnF₂, MnO and MnTe, and NiO and Fe₂O₃ with a U, came out at 0.7 to 1.4 times their measured conductivities, but Cr₂O₃ at 3.4 times.", "An element's sites are numbered in the order in which the structure lists them.", "Wavevectors q are in the reciprocal axes of the conventional cell.", "The remaining notes are on the crystal's structure and ground state.", "Without a U, the gap in r²SCAN+rVV10 of a compound with moments on an open d shell can be several times too narrow.", "r²SCAN+rVV10 can choose the wrong magnetic order, or give one to a crystal that really has none."], "caution": "Some of these results are doubtful; see the notes after them.", "structure": {"cell": {"a": 6.945, "b": 7.824, "c": 8.831, "alpha": 88.46, "beta": 88.83, "gamma": 74.87}, "sites": [["Ag", "1a", 0, 0, 0], ["Ag", "2i", 0.4431, 0.8051, 0.9742], ["Cr", "1g", 0, 0.5, 0.5], ["C", "2i", 0.0883, 0.2167, 0.0622], ["C", "2i", 0.3846, 0.9349, 0.7686], ["C", "2i", 0.4654, 0.6737, 0.1798], ["O", "2i", 0.1551, 0.9798, 0.3758], ["N", "2i", 0.0138, 0.3514, 0.7007], ["N", "2i", 0.1487, 0.334, 0.1005], ["N", "2i", 0.1453, 0.6677, 0.6002], ["N", "2i", 0.2721, 0.3415, 0.429], ["N", "2i", 0.3458, 0.0041, 0.6508], ["N", "2i", 0.4765, 0.605, 0.299], ["H", "2i", 0.0627, 0.5726, 0.2137], ["H", "2i", 0.0516, 0.7879, 0.6276], ["H", "2i", 0.0433, 0.7555, 0.3105], ["H", "2i", 0.1563, 0.3016, 0.7369], ["H", "2i", 0.2507, 0.6937, 0.5277], ["H", "2i", 0.2576, 0.2889, 0.3267], ["H", "2i", 0.2199, 0.9883, 0.4721], ["H", "2i", 0.2194, 0.6135, 0.6954], ["H", "2i", 0.3342, 0.2393, 0.5015], ["H", "2i", 0.2643, 0.9555, 0.3032], ["H", "2i", 0.3724, 0.4153, 0.4106]], "relaxed_in": "r²SCAN+rVV10", "starting_structure": "a calculated one from the Materials Cloud three-dimensional crystals database, as copied in the data set Massive Atomic Diversity"}, "values": {"conductivity_W_per_m_K": null}, "ground_state": {"method": "r²SCAN+rVV10", "program": "dft", "energy_above_hull_meV_per_atom": 151, "magnetic_order": "ferromagnetic", "kind_of_order_is_decided_in_this_method": false}, "notes_on_the_results": {"notes": ["The conductivity isn't settled, since at 600 K the calculated widths of its phonons are on average 93.4% of their frequencies, counting none as over 100%, and we trust this perturbation theory only up to 8%. Without four-phonon scattering, whose calculated rates are unsure once they are so high, the mean width would be 16.6%. The fitted force constants give no imaginary phonon.", "Much of the heat would pass by tunnelling between modes, which this method overestimates in a crystal of weakly bound layers, chains or molecules. The solution itself came to 4.39 W/(m K), as a mean over directions. That and the figures below may be far off, and count as no values. In our tests, crystals that were too anharmonic mostly came out at 0.4 to 0.9 times their measured conductivities, but CuI at 4 times. The force constants were fitted to the forces in 142 randomly displaced supercells, with Born charges found by perturbation theory with PBEsol+U, on the crystal as relaxed in that, with a U of 2.8 eV on Cr.", "By direction, the solution came to 3.78 W/(m K) along a, 4.13 along b and 5.57 along c, and its principal values are 3.09, 4.42 and 5.65. The lowest lies 30° from the normal to b and c. The lowest isn't settled, since much of it is tunnelling between modes, which this method overestimates across weakly bound layers or chains. The middle principal value, 4.42, may be too high, since 100% of it is tunnelling between modes, which this method overestimates across weakly bound chains or molecules.", "The heat capacity is 2.77 MJ/(m³ K). In displacements as large as classical thermal motion's, the cubic forces are 29% of the harmonic ones. The strongest bonds set that figure, which says little of a loosely held atom. Over all the modes, most of which carry little heat, the phonons' widths are on average 93.4% of their frequencies, and would be 16.6% without four-phonon scattering. Four-phonon collisions make 95% of the scattering of those that carry the heat.", "Half of the heat is carried by phonons below 30 cm⁻¹, and nine tenths below 244, in a spectrum that reaches 3763 and whose widest gap runs from 2193 to 3317. Half is carried by free paths of over 0.05 nm, in modes that hold 0.92% of the heat capacity. Half is carried by phonons that are faster than 1.2 km/s, and half by those that live longer than 0.06 ps. These medians follow whichever modes still carry the heat, so more scattering can raise them.", "By frequency, in steps of 200 cm⁻¹ from zero, the shares of the heat are 90, 1, 0, 1, 0, 0 and 6%, with 1% above 1400. By branch, counted from the lowest at each wavevector, the first 6 carry 16, 29, 8, 1, 2 and 3%, and the other 132 together 42%.", "These are the 8 modes with the largest shares of the heat on this mesh of 75 wavevectors, each with its number of equivalent wavevectors, its frequency, speed and lifetime, and their joint share: branch 2 at q = (0, 1/5, 0), ×2, 17 cm⁻¹, 1.9 km/s, 0.15 ps, 5.6%; branch 2 at q = (1/5, 0, 0), ×2, 17 cm⁻¹, 1.8 km/s, 0.15 ps, 5.5%; branch 2 at q = (0, 0, 1/3), ×2, 21 cm⁻¹, 1.7 km/s, 0.10 ps, 4.9%; branch 10 at q = (1/5, 0, −1/3), ×2, 59 cm⁻¹, 2.4 km/s, 0.07 ps, 4.5%; branch 1 at q = (1/5, 0, 0), ×2, 15 cm⁻¹, 1.4 km/s, 0.20 ps, 4.4%; branch 1 at q = (0, 1/5, 0), ×2, 15 cm⁻¹, 1.4 km/s, 0.15 ps, 2.7%; branch 2 at q = (1/5, 1/5, 0), ×2, 17 cm⁻¹, 1.8 km/s, 0.07 ps, 2.6%; branch 2 at q = (0, 1/5, 1/3), ×2, 24 cm⁻¹, 1.1 km/s, 0.16 ps, 2.5%. The modes nearest Γ also stand for the longer waves that the mesh misses, so their shares, and those of the lowest frequencies, depend on the mesh. The four-phonon rates are sampled at random, so the lifetime and share of a mode that is scattered mostly that way can be far off.", "It would be 3% higher without four-phonon scattering, the same with one isotope of each element, and the same by relaxation times, which treat every collision as resisting the flow. Tunnelling between modes gives 100% of it, or 4.4 W/(m K), which is left out of the shares of the heat above. In grains of 100 nm, whose walls scatter every phonon, it is 4.39 W/(m K), or 100% as much. That includes 4.4 W/(m K) of tunnelling, which was calculated again with the walls' scattering added to the modes' widths. Of the heat in those grains, tunnelling aside, half is carried below 30 cm⁻¹ and nine tenths below 245, and the lowest three branches carry 52%. Tunnelling isn't calculated again for the mean values without four-phonon scattering and with one isotope of each element, but is held at 4.4 W/(m K).", "By the fitted force constants, the lowest optical mode at Γ is 34 cm⁻¹, with 52% of its kinetic energy on Ag (30% on Ag1 and 22% on Ag2) and 31% on N; and the lowest mode of the waves that double the cell, at q = (0, 1/2, 1/2), is 19 cm⁻¹, with 86% of its kinetic energy on Ag (56% on Ag2 and 31% on Ag1). Under 40 cm⁻¹ the fit can be off by tens of cm⁻¹, and can hide a weak instability. A mode can be low because its atoms are heavy, so these shares needn't show which atom is held most loosely.", "At 600 K its phonons are strongly damped. Heat then also shifts their frequencies, which is left out, and can change the value by a third or more. The widths and the four-phonon share may be too high, and the conductivity too low, since the crystal has stiff bonds, with phonons up to 3763 cm⁻¹, and where such bonds swing, as in a molecular ion, this method can overstate four-phonon scattering. Hydrogen's zero-point motion is large, and its effect on the force constants is left out. In our test, r²SCAN gave LiH 1.5 times its measured conductivity, and NaH 3 times a pressed pellet's.", "A separate calculation of its harmonic spectrum, by frozen waves, found no imaginary mode at its own wavevectors.", "The remaining notes are on the crystal's structure and ground state.", "The crystal's relaxation moved far from the starting structure.", "The magnetic order is undecided, since the lowest states are too close to rank with confidence."]}, "run_times": {"this_property": ["Drawing of randomly displaced supercells: 14 s on 4 vCPUs (Intel Xeon).", "r²SCAN+rVV10 single point, 146 runs (spin-polarised): from 16 s (138 atoms, 2 k-points) to 2.0 min (184 atoms, 4 k-points) on 16 vCPUs, summing to 1.8 h.", "PBEsol+U single point (46 atoms, 24 k-points, spin-polarised): 16 s on 16 vCPUs (Intel Xeon).", "PBEsol+U relaxation, 3 runs (46 atoms, spin-polarised): from 23 s (24 k-points, 2 steps) to 87 s (24 k-points, 15 steps) on 16 vCPUs (Intel Xeon), summing to 2.6 min.", "PBEsol+U single point with band energies, 3 runs (46 atoms, 80 k-points, spin-polarised): from 43 s (bands at 60 k-points) to 69 s (bands at 107 k-points) on 16 vCPUs, summing to 2.7 min.", "PBEsol+U DFPT permittivity and Born charges with their ground state (46 atoms, 36 k-points, further k-points of its own for the field's response, spin-polarised): 3.5 min on 16 vCPUs (Intel Xeon).", "phono3py and FourPhonon, phonon Boltzmann transport with three-phonon scattering and randomly sampled four-phonon processes, after a fit of force constants to given forces (46 atoms, 75 three-phonon q-points): 1.7 h on 16 vCPUs (Intel Xeon).", "Together these used 59 vCPU-hours."]}}